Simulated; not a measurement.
{"material": "amorphous Si₉₄Al₆ oxynitride with 87% N", "family": "silicate glasses and oxynitrides", "design": {"base": "Si", "second": "Al", "second_percent": 6, "third": null, "third_percent": 0, "fourth": null, "fourth_percent": 0, "nitrogen": 87}, "nominal_atomic_percent": {"Al": 2.53, "N": 50.33, "O": 7.52, "Si": 39.62}, "method": "One cell of this glass, which learned potentials quenched from the melt and DFT then relaxed. One cell's values scatter about the glass's. Springs kept the hot anions from pairing. So fast a quench leaves more disorder than a real glass has, and the composition may really crystallise or unmix. VASP then calculated the cells in r²SCAN+rVV10 at one k-point, without spin. A cell counts as relaxed if no force is over 0.15 eV/Å. A learned potential proposes how the ions follow a strain or a field, and directions in which it slides are pinned. That can leave one cell's modulus a fifth too high. The moduli are Voigt's averages, an upper bound. Neighbours are counted within 1.32 times the cation's usual distance to its three nearest anions, and their means are over the cations. The mean bond length averages each kind of bond's median. The formation energy is from the elements' crystals and molecules, whose runs had their own cutoff and k-meshes, with no correction. The electrons' responses are plain r²SCAN's. The spectrum is of independent electrons on a finer mesh, with the empty bands raised by HSE06's shift. Tauc's line is fitted where α is 30,000 to 200,000 per cm, and no gap is given where it ends well below the cells' lowest transitions. The index is at 633 nm, from ε∞ in a finite field, with that spectrum's dispersion.", "check_against_measurements": {"summary": "Against measurements on dense films and bulk glasses of oxides and oxynitrides, this method's mean error, and its root-mean-square error in a change, were: density 1% low and 5% (45 cases); Young's modulus 18% low and 21% (29 cases); index 1% high and 3% (34 cases); dielectric constant κ 3% low and 37% (76 cases); Tauc gap 13% low and 23% (31 cases, and 1 with no value). Over amorphous materials of all sorts, they were 1% high and 2% for 50 bond lengths, and 1% high and 13% for 53 coordination numbers. No formation energy or thermal conductivity was compared.", "properties": {"density": {"bar": "met", "least_change_taken_as_resolved": "12%"}, "Young's modulus": {"bar": "missed, with an error in a change of 21% (23% among films), against a bar of 11% and 64% for predicting no change", "least_change_taken_as_resolved": "26%"}, "refractive index": {"bar": "missed, with an error in a change of 4.1% among films, against a bar of 3.5% and 19% for predicting no change", "least_change_taken_as_resolved": "7%"}, "dielectric constant κ": {"bar": "missed, with an error in a change of 37% (45% among films), against a bar of 15% and 90% for predicting no change", "least_change_taken_as_resolved": "45%"}, "Tauc gap": {"bar": "missed, with an error in a change of 23%, against a bar of 9% and 39% for predicting no change", "least_change_taken_as_resolved": "26%"}, "mean bond length": {"bar": "missed, with an error in a change of 2.7% among films, against a bar of 2% and 22% for predicting no change", "least_change_taken_as_resolved": "4%"}, "mean coordination number": {"bar": "missed, with an error in a change of 13% (15% among films), against a bar of 10% and 69% for predicting no change", "least_change_taken_as_resolved": "17%"}}}, "atoms_in_the_cell": {"Al": 2, "N": 52, "O": 7, "Si": 41}, "density_g_per_cm3": 3.019, "youngs_modulus_gpa": 222.095, "mean_coordination": 4.047, "mean_bond_length_angstrom": 1.741, "formation_energy_ev_per_atom": -1.259, "static_dielectric_constant": 8.781, "refractive_index": 1.997, "tauc_gap_ev": 4.634, "bulk_modulus_gpa": 145.797, "shear_modulus_gpa": 89.115, "electronic_dielectric_constant": 3.881, "hse06_gap_between_levels_at_gamma_ev": 4.359, "failures": [], "structure_from_the_learned_potential": {"cubic_cell_side_angstrom": 10.424, "positions_angstrom": {"Al": [[2.883, 5.61, 2.768], [7.021, 4.575, 2.357]], "N": [[7.874, 1.343, 7.846], [0.732, 3.439, 1.386], [9.85, 2.995, 9.455], [1.382, 1.324, 3.068], [9.373, 10.324, 3.938], [5.203, 7.069, 5.26], [0.849, 8.937, 2.909], [7.212, 8.772, 8.398], [2.446, 2.796, 9.9], [7.543, 8.328, 4.239], [2.142, 2.852, 5.243], [8.351, 7.138, 10.097], [1.164, 0.123, 5.44], [5.603, 4.47, 6.344], [10.142, 7.74, 5.085], [1.052, 6.106, 3.148], [6.869, 5.857, 8.434], [4.315, 1.593, 3.586], [3.401, 5.102, 4.534], [3.231, 3.296, 2.313], [0.571, 0.88, 0.31], [2.254, 6.891, 8.899], [4.899, 1.815, 0.4], [2.041, 8.511, 7.254], [6.817, 0.386, 3.176], [8.556, 9.958, 6.366], [9.165, 1.595, 1.938], [4.06, 7.039, 2.534], [4.413, 2.068, 7.863], [4.511, 9.619, 8.176], [0.549, 8.087, 0.344], [8.313, 3.877, 7.038], [7.963, 6.447, 6.206], [9.866, 7.23, 8.106], [6.36, 2.946, 2.008], [4.988, 9.318, 3.722], [4.646, 7.862, 10.015], [7.264, 3.429, 9.767], [9.44, 4.841, 4.532], [8.838, 4.579, 1.759], [6.512, 5.416, 3.92], [4.768, 4.186, 9.178], [8.05, 2.147, 4.803], [0.946, 5.714, 6.339], [5.932, 0.702, 5.897], [9.08, 7.034, 2.287], [2.601, 8.16, 4.682], [6.499, 8.142, 1.659], [9.574, 10.061, 9.289], [2.796, 5.356, 0.879], [0.249, 5.543, 10.244], [6.282, 5.766, 0.873]], "O": [[3.551, 0.061, 5.991], [1.304, 1.545, 7.83], [10.213, 2.525, 6.088], [2.262, 9.672, 9.579], [8.986, 9.488, 1.346], [3.05, 4.422, 7.16], [7.476, 0.872, 0.13]], "Si": [[4.518, 3.824, 7.502], [8.324, 1.13, 3.386], [9.812, 5.528, 2.897], [3.072, 8.524, 8.71], [5.649, 8.756, 9.01], [6.882, 6.898, 4.828], [8.369, 2.87, 8.493], [9.032, 0.472, 0.494], [2.351, 9.387, 5.871], [1.159, 7.032, 7.52], [4.19, 7.885, 4.057], [9.882, 4.134, 0.453], [9.961, 7.015, 9.808], [6.566, 9.115, 3.049], [9.749, 6.15, 5.675], [4.113, 2.552, 9.509], [8.924, 9.032, 4.98], [8.402, 10.087, 8.067], [0.626, 10.408, 3.819], [7.117, 5.076, 6.944], [1.796, 6.238, 10.354], [0.952, 2.094, 9.339], [4.74, 2.4, 2.102], [8.01, 7.183, 8.37], [6.62, 2.234, 0.45], [0.707, 9.698, 9.985], [5.098, 7.201, 1.178], [2.724, 2.276, 3.694], [7.604, 1.031, 6.141], [10.063, 8.381, 1.844], [5.041, 5.356, 4.934], [7.679, 6.988, 1.183], [6.253, 4.874, 9.721], [1.123, 7.618, 3.979], [4.668, 0.546, 7.078], [1.161, 1.712, 6.176], [2.282, 4.574, 5.737], [2.337, 3.73, 0.922], [5.397, 0.461, 4.246], [9.005, 3.407, 5.474], [0.413, 1.837, 1.794]]}}, "structure_relaxed_by_dft": {"cubic_cell_side_angstrom": 10.401, "positions_angstrom": {"Al": [[2.86, 5.603, 2.768], [7.012, 4.566, 2.359]], "N": [[7.862, 1.346, 7.827], [0.734, 3.436, 1.395], [9.827, 2.98, 9.434], [1.384, 1.317, 3.06], [9.352, 10.298, 3.914], [5.182, 7.059, 5.258], [0.848, 8.911, 2.894], [7.206, 8.757, 8.369], [2.436, 2.78, 9.886], [7.526, 8.305, 4.211], [2.141, 2.837, 5.239], [8.332, 7.111, 10.052], [1.146, 0.122, 5.436], [5.581, 4.454, 6.33], [10.11, 7.725, 5.072], [1.036, 6.088, 3.138], [6.833, 5.852, 8.418], [4.308, 1.586, 3.587], [3.383, 5.088, 4.52], [3.232, 3.281, 2.314], [0.569, 0.876, 0.312], [2.265, 6.871, 8.881], [4.894, 1.797, 0.401], [2.05, 8.502, 7.248], [6.799, 0.39, 3.175], [8.536, 9.936, 6.344], [9.142, 1.594, 1.926], [4.044, 7.024, 2.532], [4.395, 2.057, 7.84], [4.512, 9.6, 8.153], [0.551, 8.063, 0.333], [8.289, 3.878, 7.032], [7.943, 6.451, 6.216], [9.854, 7.223, 8.074], [6.342, 2.943, 2.01], [4.977, 9.296, 3.708], [4.629, 7.852, 9.985], [7.252, 3.434, 9.76], [9.402, 4.837, 4.536], [8.819, 4.559, 1.757], [6.491, 5.411, 3.914], [4.759, 4.163, 9.164], [8.04, 2.147, 4.796], [0.946, 5.702, 6.325], [5.922, 0.703, 5.885], [9.051, 7.016, 2.262], [2.588, 8.144, 4.673], [6.479, 8.138, 1.634], [9.571, 10.055, 9.252], [2.801, 5.345, 0.888], [0.248, 5.519, 10.202], [6.264, 5.76, 0.871]], "O": [[3.548, 0.058, 5.959], [1.309, 1.521, 7.82], [10.198, 2.54, 6.099], [2.275, 9.649, 9.581], [8.963, 9.464, 1.334], [3.033, 4.413, 7.155], [7.467, 0.872, 0.112]], "Si": [[4.498, 3.812, 7.489], [8.306, 1.135, 3.377], [9.775, 5.52, 2.895], [3.09, 8.497, 8.709], [5.649, 8.741, 8.988], [6.859, 6.892, 4.819], [8.344, 2.871, 8.482], [9.024, 0.47, 0.483], [2.338, 9.37, 5.859], [1.172, 7.022, 7.501], [4.174, 7.87, 4.054], [9.861, 4.118, 0.451], [9.94, 6.996, 9.774], [6.55, 9.102, 3.027], [9.727, 6.143, 5.678], [4.098, 2.528, 9.49], [8.899, 9.015, 4.959], [8.389, 10.067, 8.043], [0.628, 10.378, 3.806], [7.085, 5.067, 6.936], [1.799, 6.195, 10.316], [0.948, 2.08, 9.323], [4.733, 2.379, 2.099], [7.993, 7.165, 8.317], [6.613, 2.232, 0.454], [0.715, 9.672, 9.958], [5.075, 7.19, 1.175], [2.721, 2.261, 3.692], [7.59, 1.033, 6.126], [10.04, 8.358, 1.831], [5.017, 5.344, 4.925], [7.656, 6.981, 1.158], [6.23, 4.87, 9.704], [1.115, 7.599, 3.97], [4.658, 0.54, 7.055], [1.157, 1.703, 6.171], [2.271, 4.557, 5.727], [2.336, 3.72, 0.925], [5.383, 0.453, 4.244], [8.981, 3.405, 5.477], [0.412, 1.835, 1.792]]}}, "run_times": ["melt and quench on the learned potential PET-MAD-S 1.6 (with VASP's single points, to correct its pressure), 6 runs (97 to 102 atoms): 6,447 to 7,448 s each on 4 vCPUs (AMD EPYC).", "r²SCAN+rVV10 relaxation in VASP, 6 runs (97 to 102 atoms): 280 to 418 s each on 16 vCPUs (AMD EPYC, Intel Xeon).", "r²SCAN response to a field in VASP, 4 runs (100 to 102 atoms): 617 to 903 s each on 16 vCPUs (AMD EPYC, Intel Xeon).", "r²SCAN+rVV10 force constants in VASP, 4 runs (100 to 102 atoms): 332 to 670 s each on 16 vCPUs (AMD EPYC, Intel Xeon).", "r²SCAN+rVV10 elastic constants in VASP, 6 runs (97 to 102 atoms): 542 to 1,172 s each on 16 vCPUs (AMD EPYC, Intel Xeon).", "HSE06 levels in VASP, 4 runs (100 to 102 atoms): 98 to 164 s each on 16 vCPUs (AMD EPYC, Intel Xeon).", "r²SCAN optical spectrum in VASP, 4 runs (100 to 102 atoms): 408 to 582 s each on 16 vCPUs (AMD EPYC, Intel Xeon)."]}